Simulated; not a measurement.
{"material": "amorphous SiO₂/largely crystalline HfO₂ with an oxide layer of 75% Ca and 25% Sr", "family": "dipole layers between amorphous silica and largely crystalline hafnia", "design": {"dopant": "Sr", "codopant": "Ca", "share": 75}, "added_cations_1e14_per_cm2": {"Ca": 5.44, "Sr": 1.81}, "method": "Learned potentials made this structure. NEP89 quenched the two films, and PET-MAD relaxed them, and then, with every mass set to 25 u, melted the middle of the stack at 5000 K, held it at 3200 K for 4.5 ps, cooled it to 1400 K in 9 ps and then to 100 K, and relaxed it. r²SCAN at 500 eV (PAW, Γ point, dipole correction) then relaxed it for up to 12 steps, towards 0.12 eV/Å. Atoms tagged 0 stayed where the potentials put them, and those tagged 2 moved as one body. The undoped stacks' and crystalline oxides' values were calculated beforehand in the DFT code, with the same PAW files. A threshold shift is the vacuum step of a blank, which is the same stack with a layer of HfO₂, less this stack's.", "check_against_measurements": "This method missed its check: for six elements, differences between mean shifts were 0.32 V off, where 0.25 was allowed and predicting no change gives 0.44. That supports a large change's direction, and not its size. The other quantities are unchecked. No measured shift was compared for Ca. Measured with Sr alone, in other stacks: the most negative of five caps of unknown dose (Kirsch et al., Applied Physics Letters, 2008), whose shifts were 0.25 to 0.6 V in size (Sivasubramani et al., VLSI Symposium 2007).", "limits": "There is no silicon channel, gate metal or fixed charge, and the layer was put at the interface by hand. The potentials have no explicit long-range electrostatics. PET-MAD's energies favour large dipoles more than r²SCAN's do, so it probably exaggerates differences between layers. The slab's free faces can set its gap. The melt's height is fixed by an assumed volume for each oxide, which the added thickness mostly repeats.", "note": "This is one small glass. Its step scatters from glass to glass by 0.6 to 1.2 V, depending on the layer, so only the mean of many is a prediction. A state's shares are as the DFT code divides it among the atoms, and another division would give other shares.", "zero_of_the_shifts": "The blank only adds HfO₂ to HfO₂, which should shift nothing, yet its vacuum step lies 0.26 ± 0.05 V from that of the stack with no layer, for an unknown cause. So the zero of these shifts is unsure by about that much, and those from the blank were mostly more negative than the measured ones.", "threshold_shift_of_all_cells_V": {"mean": -0.994, "standard_error": 0.088, "cells": 128, "mean_from_the_stack_with_no_layer": -0.729}, "r2SCAN": {"vacuum_step_hafnia_less_silica_eV": -0.631, "slab_gap_eV": 4.217, "highest_filled_state_shares": {"O": 0.95, "Si": 0.0, "Hf": 0.04, "Ca": 0.01, "Sr": 0.0}, "lowest_empty_state_shares": {"O": 0.5, "Si": 0.01, "Hf": 0.37, "Ca": 0.1, "Sr": 0.01}, "threshold_shift_V": -1.21, "largest_force_left_eV_per_angstrom": 0.375, "dopants": {"Ca": {"effective_coordination_number": 5.46, "oxygen_bond_angstrom": 2.368, "share_of_its_oxygens_on_Si": 0.54, "share_of_its_oxygens_on_Hf": 0.57}, "Sr": {"effective_coordination_number": 4.91, "oxygen_bond_angstrom": 2.481, "share_of_its_oxygens_on_Si": 0.73, "share_of_its_oxygens_on_Hf": 0.27}}, "Si_O_Si_bridges": 42, "oxygens_on_one_Si": 12, "O_O_bonds": 0}, "structure_from_the_learned_potentials": {"cell_angstrom": [10.5, 10.5, 29.0], "elements": "O Si O Si O O Si Si O Si O Si O O O O Si O O O O Si Si O O O Si O O O O O Si O O O O Si O O O O Si O O Si Si Si O O O Si O O Si O O O O O O Si Si O O O O O Si Si Si Si O Hf O O Hf O O O Hf Hf O O O Hf O Hf O Hf O O Hf O O O O Hf O O O O O Hf Hf O O Hf Hf O O Hf Hf O Hf O O Hf O O O O O O O O Hf O Hf O Hf O O O O O O Hf O O O Hf Hf Hf O O O Ca Sr Ca O O Sr O Ca Ca Ca Ca O O", "tags": "0011100001111100010101111001100101010111011010111111001101100000000000111122222221121211112122221211111121212222222221211112222111221212111121111111111111111111", "positions_angstrom": [[10.264, 2.8, 5.65], [2.263, 7.018, 7.195], [4.887, 8.932, 13.287], [9.686, 10.124, 15.393], [4.127, 8.097, 10.845], [3.798, 2.827, 8.44], [10.419, 5.594, 7.69], [8.931, 3.667, 6.159], [3.517, 6.931, 6.192], [5.372, 8.575, 11.819], [5.57, 1.887, 10.153], [4.112, 2.683, 10.032], [7.235, 5.02, 12.572], [5.796, 9.981, 11.117], [2.628, 7.058, 8.775], [5.298, 7.05, 8.016], [6.586, 6.3, 8.608], [10.237, 1.088, 15.355], [7.691, 7.498, 8.673], [8.773, 6.419, 10.821], [1.378, 5.684, 7.012], [0.581, 8.131, 14.923], [4.778, 2.402, 14.883], [9.246, 2.612, 10.196], [10.44, 0.4, 10.981], [4.754, 1.205, 6.498], [3.985, 2.627, 6.835], [7.867, 0.528, 10.034], [7.039, 7.383, 15.753], [5.816, 10.239, 8.469], [1.142, 0.468, 6.281], [4.383, 0.906, 15.33], [9.658, 3.0, 8.72], [6.306, 2.869, 14.617], [2.437, 2.69, 6.287], [4.221, 5.504, 13.218], [10.167, 6.987, 8.467], [7.267, 6.11, 11.421], [4.25, 4.109, 10.829], [0.375, 9.187, 16.236], [7.506, 3.908, 5.373], [1.602, 8.644, 10.804], [6.271, 0.385, 9.887], [3.308, 9.922, 7.591], [1.889, 1.412, 13.439], [5.055, 7.336, 6.428], [0.417, 9.603, 10.124], [9.044, 7.392, 9.554], [6.417, 5.664, 10.081], [8.41, 1.658, 12.442], [9.531, 8.802, 10.09], [3.376, 4.996, 11.984], [1.452, 8.335, 6.687], [1.031, 9.946, 8.687], [2.724, 7.473, 10.341], [3.035, 1.869, 10.978], [5.306, 8.948, 6.205], [2.497, 6.13, 11.196], [6.613, 7.542, 11.856], [5.923, 6.235, 5.563], [10.247, 4.506, 8.873], [1.723, 9.815, 7.265], [6.281, 4.722, 6.134], [6.855, 5.044, 7.623], [4.933, 3.802, 6.206], [8.547, 2.899, 7.542], [9.44, 5.187, 6.469], [0.447, 2.175, 8.135], [0.943, 2.064, 6.566], [4.836, 10.209, 7.163], [2.774, 2.375, 12.565], [8.993, 1.229, 11.029], [0.567, 2.499, 19.719], [0.565, 9.164, 18.379], [0.544, 6.269, 23.564], [0.539, 8.71, 23.625], [9.294, 2.322, 23.202], [2.29, 6.318, 21.605], [4.04, 6.267, 23.562], [2.291, 1.07, 21.621], [2.29, 7.564, 23.194], [4.06, 3.782, 18.1], [7.541, 2.438, 19.75], [9.29, 9.043, 21.812], [3.979, 5.114, 19.913], [5.793, 2.322, 23.203], [0.748, 3.806, 15.972], [5.84, 1.447, 19.542], [9.298, 7.892, 17.823], [2.29, 6.469, 19.4], [5.788, 6.322, 21.604], [9.401, 5.351, 17.879], [0.543, 4.905, 22.087], [2.291, 3.788, 21.806], [7.542, 8.71, 23.627], [0.542, 3.467, 23.622], [7.291, 10.37, 19.719], [9.291, 7.566, 23.195], [0.655, 10.432, 20.003], [4.09, 10.427, 19.897], [7.306, 7.634, 19.2], [2.378, 5.244, 17.781], [2.291, 2.667, 17.894], [9.259, 6.52, 19.492], [4.041, 10.157, 22.103], [2.264, 7.985, 17.948], [9.294, 6.318, 21.608], [8.7, 6.48, 16.232], [7.542, 10.158, 22.105], [5.793, 3.793, 21.808], [7.542, 1.025, 23.58], [2.292, 2.32, 23.203], [0.541, 10.157, 22.104], [9.295, 3.788, 21.804], [7.545, 4.904, 22.084], [0.545, 1.023, 23.58], [4.039, 8.709, 23.623], [9.312, 1.479, 19.471], [4.043, 1.023, 23.579], [7.993, 4.767, 15.706], [5.61, 2.435, 17.816], [9.42, 2.653, 17.821], [0.568, 5.18, 19.847], [5.792, 9.047, 21.816], [7.545, 3.467, 23.618], [5.792, 1.074, 21.621], [5.79, 7.565, 23.194], [2.257, 0.022, 17.955], [7.67, 9.256, 18.018], [10.12, 9.175, 14.048], [4.041, 4.904, 22.086], [2.29, 9.043, 21.812], [4.023, 2.49, 19.77], [9.292, 1.069, 21.622], [7.566, 5.228, 19.971], [7.54, 6.27, 23.558], [5.662, 9.503, 17.461], [2.268, 1.392, 19.527], [10.376, 6.698, 15.151], [3.923, 3.552, 15.75], [4.041, 3.466, 23.619], [0.522, 3.876, 18.005], [3.881, 9.225, 18.326], [5.802, 6.285, 19.49], [4.286, 2.46, 13.218], [2.227, 3.922, 12.52], [0.499, 7.676, 19.741], [6.0, 9.564, 15.151], [9.225, 3.041, 14.573], [2.234, 5.33, 15.325], [4.222, 7.629, 19.468], [9.374, 10.409, 18.202], [2.6, 9.657, 13.021], [2.083, 7.89, 14.516], [6.068, 5.393, 14.659], [1.922, 1.691, 15.836], [6.45, 2.906, 12.331], [7.487, 3.811, 17.842], [8.174, 9.89, 15.919], [5.572, 5.218, 17.825]]}, "structure_after_r2SCAN": {"cell_angstrom": [10.5, 10.5, 29.0], "elements": "O Si O Si O O Si Si O Si O Si O O O O Si O O O O Si Si O O O Si O O O O O Si O O O O Si O O O O Si O O Si Si Si O O O Si O O Si O O O O O O Si Si O O O O O Si Si Si Si O Hf O O Hf O O O Hf Hf O O O Hf O Hf O Hf O O Hf O O O O Hf O O O O O Hf Hf O O Hf Hf O O Hf Hf O Hf O O Hf O O O O O O O O Hf O Hf O Hf O O O O O O Hf O O O Hf Hf Hf O O O Ca Sr Ca O O Sr O Ca Ca Ca Ca O O", "tags": "0011100001111100010101111001100101010111011010111111001101100000000000111122222221121211112122221211111121212222222221211112222111221212111121111111111111111111", "positions_angstrom": [[10.264, 2.8, 5.65], [2.263, 7.018, 7.195], [4.864, 8.818, 13.252], [9.533, 9.345, 14.82], [4.148, 8.024, 10.817], [3.798, 2.827, 8.44], [10.419, 5.594, 7.69], [8.931, 3.667, 6.159], [3.517, 6.931, 6.192], [5.386, 8.52, 11.783], [5.585, 1.844, 10.15], [4.125, 2.623, 9.994], [7.097, 4.952, 12.54], [5.808, 9.948, 11.116], [2.628, 7.058, 8.775], [5.298, 7.05, 8.016], [6.586, 6.3, 8.608], [10.21, 0.255, 14.747], [7.691, 7.498, 8.673], [8.741, 6.33, 10.796], [1.378, 5.684, 7.012], [0.377, 7.35, 14.345], [4.515, 1.896, 14.588], [9.225, 2.582, 10.181], [10.427, 0.375, 10.927], [4.754, 1.205, 6.498], [3.985, 2.627, 6.835], [7.882, 0.465, 9.928], [6.978, 6.817, 16.003], [5.816, 10.239, 8.469], [1.142, 0.468, 6.281], [3.851, 0.464, 14.956], [9.658, 3.0, 8.72], [6.126, 1.787, 14.454], [2.437, 2.69, 6.287], [4.055, 5.242, 13.283], [10.167, 6.987, 8.467], [7.226, 6.048, 11.411], [4.254, 4.011, 10.843], [0.143, 8.367, 15.69], [7.506, 3.908, 5.373], [1.619, 8.586, 10.794], [6.285, 0.347, 9.883], [3.308, 9.922, 7.591], [1.766, 1.132, 13.101], [5.055, 7.336, 6.428], [0.432, 9.557, 10.124], [9.037, 7.35, 9.571], [6.37, 5.647, 10.058], [8.302, 1.516, 12.336], [9.554, 8.74, 10.131], [3.302, 4.844, 11.952], [1.452, 8.335, 6.687], [1.031, 9.946, 8.687], [2.73, 7.408, 10.345], [2.955, 1.769, 10.732], [5.306, 8.948, 6.205], [2.515, 6.033, 11.156], [6.642, 7.521, 11.804], [5.923, 6.235, 5.563], [10.247, 4.506, 8.873], [1.723, 9.815, 7.265], [6.281, 4.722, 6.134], [6.855, 5.044, 7.623], [4.933, 3.802, 6.206], [8.547, 2.899, 7.542], [9.44, 5.187, 6.469], [0.447, 2.175, 8.135], [0.943, 2.064, 6.566], [4.836, 10.209, 7.163], [2.64, 2.158, 12.31], [8.976, 1.162, 10.948], [0.334, 1.696, 19.238], [0.394, 8.39, 17.863], [0.361, 5.47, 23.061], [0.356, 7.912, 23.123], [9.11, 1.524, 22.7], [2.107, 5.519, 21.102], [3.856, 5.469, 23.06], [2.108, 0.272, 21.118], [2.107, 6.765, 22.692], [3.878, 3.06, 17.709], [7.32, 1.606, 19.237], [9.107, 8.244, 21.31], [3.829, 4.368, 19.432], [5.61, 1.524, 22.7], [0.526, 3.131, 15.596], [5.656, 0.55, 18.982], [9.217, 7.107, 17.389], [2.14, 5.757, 18.92], [5.604, 5.523, 21.102], [9.234, 4.583, 17.428], [0.36, 4.107, 21.584], [2.108, 2.99, 21.303], [7.358, 7.912, 23.125], [0.358, 2.669, 23.119], [7.22, 9.573, 19.276], [9.108, 6.768, 22.693], [0.46, 9.644, 19.483], [3.843, 9.617, 19.419], [7.201, 6.903, 18.834], [2.165, 4.523, 17.354], [2.11, 1.97, 17.483], [9.113, 5.78, 19.052], [3.858, 9.358, 21.601], [2.103, 7.251, 17.433], [9.11, 5.52, 21.106], [8.617, 5.706, 15.849], [7.359, 9.36, 21.603], [5.609, 2.994, 21.305], [7.359, 0.227, 23.078], [2.108, 1.522, 22.701], [0.358, 9.359, 21.601], [9.112, 2.99, 21.301], [7.361, 4.106, 21.582], [0.361, 0.225, 23.077], [3.856, 7.91, 23.121], [9.072, 0.627, 18.967], [3.859, 0.224, 23.076], [7.593, 4.148, 15.355], [5.419, 1.717, 17.346], [9.208, 1.88, 17.311], [0.381, 4.412, 19.386], [5.609, 8.248, 21.313], [7.362, 2.669, 23.115], [5.608, 0.276, 21.118], [5.607, 6.766, 22.692], [2.073, -0.706, 17.43], [7.503, 8.395, 17.47], [9.904, 8.378, 13.48], [3.858, 4.106, 21.584], [2.107, 8.245, 21.31], [3.861, 1.668, 19.297], [9.109, 0.271, 21.12], [7.385, 4.45, 19.461], [7.356, 5.472, 23.056], [5.522, 9.175, 17.142], [2.067, 0.625, 19.055], [10.207, 5.909, 14.622], [3.842, 3.11, 15.46], [3.857, 2.667, 23.117], [0.326, 3.125, 17.641], [3.7, 8.531, 17.8], [5.663, 5.59, 19.022], [4.164, 2.198, 12.97], [2.133, 3.728, 12.377], [0.374, 6.917, 19.267], [5.919, 9.91, 14.876], [8.94, 2.247, 14.622], [1.974, 4.715, 14.902], [4.086, 6.904, 18.889], [9.181, 9.609, 17.633], [2.542, 9.335, 13.113], [1.903, 7.183, 14.019], [5.622, 5.158, 14.948], [1.645, 1.113, 15.451], [6.407, 2.838, 12.297], [7.275, 3.094, 17.507], [8.015, 9.252, 15.331], [5.372, 4.549, 17.335]]}, "run_times": ["melt and quench of 2 cells with the learned potential PET-MAD, 64 runs (160 atoms): 1,913 to 5,039 s each on 4 vCPUs (AMD EPYC, Intel Xeon).", "r²SCAN relaxation, 128 runs (160 atoms): 140 to 830 s each on 16 vCPUs (AMD EPYC, Intel Xeon).", "HSE06 single point, 4 runs (160 atoms): 437 to 638 s each on 16 vCPUs (AMD EPYC)."]}